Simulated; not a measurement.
{"step": "HfH(cyclo[CCHCHCHCH])Cp(NH)* → HfH(cyclo[CCHCHCHCH])(Cp)* + NH*", "abbreviations": {"Cp": "cyclopentadienyl, C5H5"}, "face": "HfN(100)", "about": "Part of a network of reactions for the thermal atomic layer deposition of HfN on itself. The slab was cut from the crystal at rev-vdW-DF2's lattice (a = 4.529 Å), and is 6.9 Å thick, with its lowest 50% of atoms held and Hf and N outermost. In rev-vdW-DF2 it had the lowest surface energy of 6 endings with the film's own formula, of 6 low-index faces that aren't polar, each in its smallest cell. In rev-vdW-DF2's tests of this slab with Cl, CO and an adatom, a finer k-mesh than the energies' moved an energy of adsorption by up to 0.02 eV (1.1%), a wider cell (where the site was the same) by 0.01 eV (0.6%), and more held layers by 0.07 eV (3.0%), where the percentages are of those energies' mean size. Its low work function can bring the program's warning of density in the vacuum, but 7.5 Å more vacuum moved the energies of NH₃, NH₂ and Br by at most 0.001 eV (0.1% of their binding). Vibrations are taken on a rigid slab, so by the reduced mass the stretch of a bond to one of its N, other than H's, can be a quarter or more too low.", "method": "Plane-wave PAW DFT in our DFT code. rev-vdW-DF2 made the structures and vibrations, from starts that learned potentials proposed, and r²SCAN+rVV10, optB88-vdW and RPBE are single points on those structures. optB88-vdW is close kin to rev-vdW-DF2, so their agreement shows little, and RPBE has no dispersion, so it binds large fragments too weakly. A star marks what is adsorbed. Each fragment is alone in its cell on a clean face, where a film that grows is crowded and rough. Energies are electronic, with no zero-point energy unless they say so. The slab is Hf60N60, with its lowest 60 atoms held, in a cell of 1.54 nm² by 27.5 Å, with a dipole correction. Its k-mesh is 2×2 shifted for structures and 3×3 shifted for energies, which are extrapolated from a Gaussian smearing of 0.2 eV. Each energy had a search for lower electronic states. rev-vdW-DF2's also tested for a magnet, and the other methods have spin only where it found one. Wavenumbers are with the slab held still, so by the reduced mass the stretch of a bond to one of its atoms is too low, by up to about half where that atom is much the lighter. Reactants and products are each at their lowest found, and apart, from runs that aren't among those timed here. Atoms count as bonded within 1.22 times the sum of their covalent radii plus 0.1 Å, and hollows of different stacking aren't told apart.", "search": "The learned potential PET-MAD began 18 scans and 40 guesses with the bonds half made, and refined the lowest, which it also tried at 24 other places. Another learned potential climbed from 32 copies of the lowest tops. DFT tried 2 of the lowest paths, and a lower one may exist. Moves between sites and conformers are taken to be faster than the step. One calculator jumped between all these structures, which is the likely cause of any warning on its trajectory's energy.", "known_errors": ["Against 15 barriers of small molecules on Ru, Rh, Ir and NiAl, derived from measurements (three are those of functionals that match molecular beams, one of them RPBE), the mean absolute error was 0.41 eV (46% of the mean size) in rev-vdW-DF2, 0.50 (55%) in r²SCAN+rVV10, 0.35 (39%) in optB88-vdW and 0.16 (18%) in RPBE. On average rev-vdW-DF2 put the 7 from the gas 0.56 eV (77%) too low, the 5 splittings on the surface 0.29 eV (31%) too low and the 3 recombinations 0.28 eV (22%) too high. In rev-vdW-DF2, 29 differences between them of over 0.2 eV (0.87 on average) were 58% off, and 86% had the right sign. So rev-vdW-DF2 missed our pass mark (0.2 eV and 25%, with differences under 50% off and 85% right in sign). RPBE met it. Trends between faces are barely tested. No measured case had a halogen, a precursor or a large ligand, or was on Mo or a silicide.", "In all 26 whole reactions that were checked against tabulated enthalpies (of metal halides, carbonyls and RuO₄), all four methods put the way from the gaseous precursor to the film too far uphill, by a mean 1.6 to 1.9 eV a molecule (47% to 57% of the mean size). Their spread doesn't show this error, and how it's shared among the steps is unknown.", "A random 162 steps were searched again on PET-MAD alone, about three times as hard and from another seed. In rev-vdW-DF2 its top was over 0.1 eV lower (about 14% of a typical barrier) in 24, and that much higher in 11. Only 10 of the lower ones were converged saddles that lead to the products, and those were at most 0.5 eV lower.", "As a test of the program alone, VASP made r²SCAN+rVV10 single points on the same structures for 1099 steps of smaller fragments without spin. Its barriers differed from our DFT code's by a mean 0.004 eV (0.6% of their mean size), and by at most 0.03."], "outcome": "The top is a saddle that was converged on DFT's forces, with a negative curvature along its mode. DFT relaxations from its two sides gave the structures before and after it. Those could stop at 0.05 eV/Å, so either may be a shelf and no true minimum.", "top_above_the_reactants_eV": {"rev-vdW-DF2": 1.61, "r²SCAN+rVV10": 1.66, "optB88-vdW": 1.61, "RPBE": 1.86, "range": "0.25 eV, 15% of their mean size (0.05 eV without RPBE)"}, "reaction_energy_eV": {"rev-vdW-DF2": 1.56, "r²SCAN+rVV10": 1.52, "optB88-vdW": 1.57, "RPBE": 1.45, "range": "0.12 eV, 8% of their mean size (0.05 eV without RPBE)", "signs": "agree"}, "rates": {"about": "By transition-state theory, at kT/h over the highest in free energy of the top and the two sides, with no tunnelling, diffusion or count of equivalent paths. Where two fragments meet, a constant is per site, and is to be multiplied by both coverages. The adsorbate's atoms vibrate harmonically on a rigid slab, with imaginary modes and those under 50 cm⁻¹ raised to that, which understates the entropy of what is loosely bound.", "°C": [200, 300, 400], "forward": {"rev-vdW-DF2_zero_point_change_to_the_top_eV": -0.05, "rev-vdW-DF2_prefactor_over_the_top_at_300_°C_per_s": "2.5e+12", "log10_rate_constant_per_s": {"rev-vdW-DF2": [-4.3, -1.3, 0.7], "r²SCAN+rVV10": [-4.8, -1.8, 0.3], "optB88-vdW": [-4.3, -1.4, 0.7], "RPBE": [-7.0, -3.6, -1.2], "range": [2.7, 2.3, 1.9], "range_without_RPBE": [0.5, 0.5, 0.4]}}, "backward": {"rev-vdW-DF2_zero_point_change_to_the_top_eV": -0.07, "rev-vdW-DF2_prefactor_over_the_top_at_300_°C_per_s": "5.0e+12", "log10_rate_constant_per_s": {"rev-vdW-DF2": [12.9, 12.9, 12.9], "r²SCAN+rVV10": [11.9, 12.1, 12.2], "optB88-vdW": [12.9, 12.9, 12.9], "RPBE": [9.0, 9.7, 10.1], "range": [3.9, 3.2, 2.8], "range_without_RPBE": [1.0, 0.8, 0.7]}}}, "in_rev-vdW-DF2": {"apart": {"HfH(cyclo[CCHCHCHCH])Cp(NH)*": "Hf to 4 Hf and 1 N; C to 1 Hf; H to 1 Hf; N to 1 Hf", "HfH(cyclo[CCHCHCHCH])(Cp)*": "Hf to 4 Hf and 1 N; C to 1 Hf (×2); H to 1 Hf (×2)", "NH*": "N to 1 Hf"}, "along_the_path": {"before": {"eV_against_the_top_on_the_structures_mesh": -1.58, "parting_Hf1–N22_Å": 2.06, "bonded": "Hf to 4 Hf and 1 N; C to 1 Hf; H to 1 Hf; N to 1 Hf"}, "top": {"eV_against_the_top_on_the_structures_mesh": 0.0, "parting_Hf1–N22_Å": 2.95, "bonded": "Hf to 4 Hf and 1 N; C to 1 Hf (×2); H to 1 Hf; N to 2 Hf"}, "after": {"eV_against_the_top_on_the_structures_mesh": -0.1, "parting_Hf1–N22_Å": 3.61, "bonded": "Hf to 4 Hf and 1 N; C to 1 Hf; H to 1 Hf; N to 2 Hf"}}, "at_the_top": {"bonds_to_the_slab_Å": {"Hf1–N(s)": [2.21], "Hf1–Hf(s)": [3.05, 3.06, 3.32, 3.43], "C12–Hf(s)": [2.36], "C13–Hf(s)": [2.85], "H21–Hf(s)": [2.04], "N22–Hf(s)": [2.11, 2.4]}, "own_bonds_Å": {"Hf1–C2": 2.48, "Hf1–C4": 2.5, "C2–C4": 1.42, "Hf1–C6": 2.52, "C4–C6": 1.42, "Hf1–C8": 2.53, "C6–C8": 1.42, "Hf1–C10": 2.5, "C2–C10": 1.42, "C8–C10": 1.43, "Hf1–C12": 2.31, "C12–C13": 1.46, "C13–C15": 1.42, "C15–C17": 1.42, "C12–C19": 1.46, "C17–C19": 1.42, "Hf1–H21": 1.98}, "bader_charge_e": -1.73, "bader_charges_e": {"Hf1": 1.8, "C2": -0.16, "C4": -0.15, "C6": -0.13, "C8": -0.22, "C10": -0.17, "C12": -0.65, "C13": -0.2, "C15": -0.13, "C17": -0.13, "C19": -0.17, "N22": -1.37}, "work_function_eV": {"clean": 2.87, "with_it": 3.27}, "d_band_centre_of_the_bonded_atoms_when_clean_eV": 1.44, "largest_move_of_a_slab_atom_Å": 0.31, "wavenumbers_cm-1": "102i 39 58 68 78 84 113 135 154 176 214 227 267 275 290 305 323 500 574 592 593 597 628 636 709 740 745 750 770 790 809 815 819 827 831 845 848 865 983 985 998 1004 1034 1040 1052 1079 1085 1104 1105 1229 1239 1313 1343 1345 1346 1376 1380 1408 1414 3034 3036 3055 3076 3094 3123 3137 3147 3156 3269", "structure_Å": "Hf1 0.00 0.00 2.20; C2 -0.60 1.24 4.26; H3 -1.63 1.15 4.60; C4 0.48 0.38 4.62; H5 0.41 -0.48 5.29; C6 1.64 0.81 3.93; H7 2.62 0.36 3.99; C8 1.29 1.95 3.15; H9 2.00 2.59 2.61; C10 -0.10 2.21 3.35; H11 -0.66 3.03 2.91; C12 -1.06 -2.05 2.26; C13 -2.49 -2.30 2.40; H14 -3.21 -1.47 2.47; C15 -2.73 -3.66 2.71; H16 -3.70 -4.09 2.99; C17 -1.48 -4.33 2.73; H18 -1.32 -5.37 3.03; C19 -0.48 -3.38 2.44; H20 0.60 -3.56 2.53; H21 1.71 -0.98 1.96; N22 -2.78 0.85 1.73; H23 -2.95 1.62 2.41; Hf(s) -1.66 1.38 0.03; Hf(s) 1.50 2.12 -0.05; Hf(s) -0.86 -1.86 -0.08; Hf(s) 2.29 -1.00 0.00; N(s) 0.27 0.14 0.00; Hf(s) -3.89 -2.60 -0.07; Hf(s) -4.54 0.56 0.12"}}, "notes": ["Whatever has over nine atoms other than H is in a wider cell than the rest. Each energy is taken against its own cell's clean slab."], "run_times": ["a search for a fragment's poses with the learned potential PET-MAD (143 atoms): 1,313 s on 16 vCPUs (Intel Xeon).", "a search for a step's saddles with the learned potential PET-MAD (143 atoms): 4,586 s on 16 vCPUs (AMD EPYC).", "rev-vdW-DF2 search for a saddle and its ends in our DFT code, with the learned potential PET-MAD choosing the steps, 2 runs (143 atoms): 1,290 to 2,853 s each on 16 vCPUs (AMD EPYC, Intel Xeon).", "rev-vdW-DF2 relaxation of a slab in our DFT code (120 atoms): 125 s on 16 vCPUs (AMD EPYC).", "a run of our DFT code that needed more memory, 2 runs (120 to 143 atoms): 345 to 678 s each on 16 vCPUs (AMD EPYC, Intel Xeon).", "rev-vdW-DF2 single point on a slab in our DFT code, with a search for lower electronic states, 2 runs (120 to 143 atoms): 641 to 1,102 s each on 32 vCPUs (AMD EPYC, Intel Xeon).", "r²SCAN+rVV10 single point on a slab in our DFT code, with a search for lower electronic states, 2 runs (120 to 143 atoms): 706 to 994 s each on 16 vCPUs (Intel Xeon).", "optB88-vdW single point on a slab in our DFT code, with a search for lower electronic states, 2 runs (120 to 143 atoms): 311 to 323 s each on 16 vCPUs (AMD EPYC, Intel Xeon).", "RPBE single point on a slab in our DFT code, with a search for lower electronic states, 2 runs (120 to 143 atoms): 196 to 226 s each on 16 vCPUs (AMD EPYC, Intel Xeon).", "rev-vdW-DF2 single point on a slab in our DFT code, with a search for lower electronic states (120 atoms): 122 s on 16 vCPUs (AMD EPYC).", "searches for saddles and their ends with a learned potential, and not DFT (143 atoms): 15 s on one shared H100.", "rev-vdW-DF2 force constants of an adsorbate by finite differences in our DFT code, 4 runs (143 atoms): 1,548 to 5,088 s each on 16 vCPUs (AMD EPYC, Intel Xeon)."]}